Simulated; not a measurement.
{"formula": "ZnCrSi4O10", "space_group": "P4/ncc", "property": "magnetic ground state among collinear orders", "method": {"name": "r²SCAN+U (U = 1 eV on Cr)", "program": "dft", "known_error": "On oxides and halides with a U in our tests, it told rightly whether a magnet has a net moment or is an antiferromagnet in 158 of 184, missed measured ordered moments by 0.3 μB on average, and gave an order to 10 of 11 that really have none. Its competing phases and elements may have used any of our builds. Put on one zero, their energies agreed within 0.13 meV per atom in nine of ten, but about one magnetic run in fifty ended in another state."}, "notes": ["The moments are spins alone, and a site's is that within a sphere whose radius is about 0.4 of its atom's shortest bond.", "In our tests on oxides, the gap in r²SCAN with a U missed measured ones by 0.5 eV on average, and was about as often too wide as too narrow."], "caution": "Some of these results are doubtful; see the notes after them.", "structure": {"origin_choice": 2, "cell": {"a": 7.224, "c": 14.762}, "sites": [["Zn", "4b", 0.75, 0.25, 0], ["Cr", "4c", 0.25, 0.25, 0.0676], ["Si", "16g", 0.0131, 0.5932, 0.1448], ["O", "8f", 0.5637, 0.4363, 0.25], ["O", "16g", 0.002, 0.187, 0.8741], ["O", "16g", 0.0206, 0.6667, 0.4255]], "relaxed_in": "r²SCAN+U (U = 1 eV on Cr)", "starting_structure": "a calculated one from the Materials Project"}, "values": {"magnetic_order": "antiferromagnetic", "kind_of_order_is_decided_in_this_method": false, "net_moment_μB_per_formula_unit": 0.0, "site_moments_μB": {"Cr": [3.1, -3.1]}, "list_of_orders": [{"order": "the ground state's order (spins opposed in all of the Cr–Cr pairs at 5.48 Å, none at 7.22 Å, none at 7.38 Å and all at 7.42 Å)", "energy_meV_per_magnetic_atom": -0.4}, {"order": "spins opposed in all of the Cr–Cr pairs at 5.48 Å, none at 7.22 Å, all at 7.38 Å and none at 7.42 Å", "energy_meV_per_magnetic_atom": -0.3}, {"order": "spins opposed in half of the Cr–Cr pairs at 5.48 Å, none at 7.22 Å, half at 7.38 Å and half at 7.42 Å", "energy_meV_per_magnetic_atom": -0.2}, {"order": "spins opposed in half of the Cr–Cr pairs at 5.48 Å, half at 7.22 Å, all at 7.38 Å and half at 7.42 Å", "energy_meV_per_magnetic_atom": -0.1}, {"order": "parallel spins", "energy_meV_per_magnetic_atom": 0}]}, "ground_state": {"method": "r²SCAN+U", "program": "dft", "energy_above_hull_meV_per_atom": 88}, "notes_on_the_results": {"notes": ["By their coarse meshes of k-points, the list's energies can be several meV off.", "The lowest orders that were compared lie within 1 meV per magnetic atom of each other, so in this method the crystal would order only below about 10 K, if at all, unless other pairs of spins couple more strongly.", "The magnetic order is undecided, since the lowest states are too close to rank with confidence. One of them has a net moment of 2.0 μB per formula unit, and the values are for another. Spins are opposed in all of the Cr–Cr pairs at 5.48 Å and in none at 7.22 Å. The spins form alternating (100) layers, 3.6 Å apart.", "This is the lowest state found from 12 collinear starts. The list's distances and energies, per Cr, are from rougher runs with fewer k-points, on the structure relaxed from parallel spins. With the full k-points, and relaxed only where that promised a gain, this state lies 0.4 meV per Cr below parallel spins. Relaxing this order promised next to no gain, so its structure is the one to which the parallel start relaxed. The gap depends on the order: in r²SCAN+U and on the same k-points, another state, with a net moment of 2.0 μB per formula unit, has a gap that is 0.10 eV narrower. In the rougher runs, an opposed order at −0.4 meV per Cr has a gap in r²SCAN+U that is 0.18 eV wider than parallel spins'. The list leaves out further states, from −0.1 up.", "The electrons with a U may settle in several states, and this is the lowest that a search found in this cell."]}}